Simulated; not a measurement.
{"formula": "Cr2MnAl", "space_group": "P4mm", "property": "magnetic ground state among collinear orders", "method": {"name": "r²SCAN", "program": "dft", "known_error": "On metals of V to Ni other than oxides and halides in our tests, it told rightly whether a magnet has a net moment or is an antiferromagnet in 82 of 96, made strong magnets' net moments 14% too large on average, and gave moments to 13 of 22 that have no magnetic order. Its competing phases and elements may have used any of our builds. Put on one zero, their energies agreed within 0.13 meV per atom in nine of ten, but about one magnetic run in fifty ended in another state."}, "notes": ["The moments are spins alone, and a site's is that within a sphere whose radius is about 0.4 of its atom's shortest bond.", "A label such as Cr1 counts that element's sites, in the structure's order.", "Moments that are too large can reverse the polarisation's sign, as they do in iron.", "r²SCAN puts the magnetic metals Cr, Fe and Co too low in energy beside many of their compounds, so one that has been made can seem unstable, most of all where that element is among its competing phases.", "In our tests r²SCAN made most magnetic metals' net moments too large, a few by over half. A weak moment can be several times too large, and even a large one may not be real.", "r²SCAN's large moments on Cr made several metals' volumes over 5% too large in our tests."], "caution": "Some of these results are doubtful; see the notes after them.", "values": {"magnetic_order": "ferrimagnetic", "kind_of_order_is_decided_in_this_method": true, "net_moment_μB_per_formula_unit": 3.01, "magnetisation_T": 0.66, "site_moments_μB": {"Cr1": 2.35, "Cr2": -2.52, "Mn": 3.22, "Al": -0.08}, "spin_polarisation_at_fermi_level_percent": -53, "list_of_orders": [{"order": "the ground state's order (spins opposed in all of the Cr1–Cr2 pairs at 2.55 Å, all of the Cr2–Mn pairs at 2.59 Å, none of the Cr1–Mn pairs at 2.97 Å and none of the Cr1–Cr1 pairs at 3.04 Å)", "energy_meV_per_magnetic_atom": 0}, {"order": "spins opposed in all of the Cr1–Cr2 pairs at 2.55 Å, all of the Cr2–Mn pairs at 2.59 Å, all of the Cr1–Mn pairs at 2.97 Å and none of the Cr1–Cr1 pairs at 3.04 Å", "energy_meV_per_magnetic_atom": 78}, {"order": "spins opposed in half of the Cr1–Cr2 pairs at 2.55 Å, half of the Cr2–Mn pairs at 2.59 Å, all of the Cr1–Mn pairs at 2.97 Å and all of the Cr1–Cr1 pairs at 3.04 Å", "energy_meV_per_magnetic_atom": 242}, {"order": "Cr opposed to Mn (spins opposed in none of the Cr1–Cr2 pairs at 2.55 Å, all of the Cr2–Mn pairs at 2.59 Å, all of the Cr1–Mn pairs at 2.97 Å and none of the Cr1–Cr1 pairs at 3.04 Å) (1.6 to 2.2 μB on Cr)", "energy_meV_per_magnetic_atom": 434}]}, "structure": {"cell": {"a": 3.036, "c": 5.8}, "sites": [["Cr", "1a", 0, 0, 0], ["Cr", "1b", 0.5, 0.5, 0.2381], ["Mn", "1a", 0, 0, 0.4871], ["Al", "1b", 0.5, 0.5, 0.7419]], "relaxed_in": "r²SCAN", "starting_structure": "a calculated one from the Alexandria database"}, "ground_state": {"method": "r²SCAN", "program": "dft", "energy_above_hull_meV_per_atom": 72}, "notes_on_the_results": {"notes": ["By their coarse meshes of k-points, the list's energies can be several meV off.", "The polarisation is averaged over about 0.1 eV, and is negative since it favours the minority spin.", "Spins are opposed in all of the Cr1–Cr2 pairs at 2.55 Å and in all of the Cr2–Mn pairs at 2.59 Å.", "This is the lowest state found from 16 collinear starts. The list's distances and energies, per Cr or Mn atom, are from rougher runs with fewer k-points, on the structure relaxed from parallel spins. Some spins of a parallel start turned over by themselves, so there is no relaxed parallel state to compare with. The list leaves out further states, from +250 up."]}}